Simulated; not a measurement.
{"formula": "K2NaIn3Cl6", "space_group": "C2/m", "property": "band gap", "method": {"name": "HSE06, without phonons or spin–orbit coupling, but for the values that name the coupling", "program": "dft", "known_error": "In our tests on 31 oxides and halides of Zn, Cd, Ga, In, Ge, Sn or Sb, HSE06's gap was nearly always narrower than the measured one, by 0.55 eV on average."}, "notes": ["Coordinates of k are in the reciprocal axes of the conventional cell."], "caution": "The crystal's structure or ground state is in some doubt; see the notes after the results.", "values": {"band_gap_eV": 3.4, "gap_type": "indirect", "valence_top_at": "zone-boundary point k = (0, 0, 0.5)", "conduction_bottom_at": "zone-boundary point k = (1, 0, −0.5)", "least_direct_gap_eV": 3.46, "least_direct_gap_at": "zone-boundary point k = (1, 0, −0.5)", "band_gap_with_spin_orbit_eV": 3.38}, "structure": {"cell": {"a": 19.254, "b": 4.361, "c": 8.649, "beta": 107.57}, "sites": [["K", "4i", 0.3401, 0, 0.6349], ["Na", "2a", 0, 0, 0], ["In", "2c", 0, 0, 0.5], ["In", "4i", 0.3246, 0, 0.1049], ["Cl", "4i", 0.143, 0, 0.1164], ["Cl", "4i", 0.1723, 0, 0.623], ["Cl", "4i", 0.4867, 0, 0.2203]], "relaxed_in": "r²SCAN+rVV10", "starting_structure": "a calculated one from the Alexandria database"}, "ground_state": {"method": "r²SCAN+rVV10", "program": "dft", "energy_above_hull_meV_per_atom": 79, "band_gap_eV": 2.9, "magnetic_order": "none"}, "notes_on_the_results": {"notes": ["The gap with spin–orbit coupling is HSE06's, less the 0.02 eV that the coupling takes from the gap in r²SCAN on this structure.", "The remaining notes are on the crystal's structure and ground state.", "The crystal's relaxation moved far from the starting structure."]}, "run_times": {"this_property": ["HSE06 single point with band energies (12 atoms, 36 k-points, bands at 3 k-points): 36 s on 16 vCPUs (Intel Xeon).", "r²SCAN single point, 2 runs (12 atoms): 9 s (36 k-points) and 20 s (135 k-points) on 4 vCPUs (Intel Xeon).", "r²SCAN single point with band energies (12 atoms, 36 k-points, bands at 66 k-points): 10 s on 16 vCPUs (Intel Xeon).", "r²SCAN single point with band energies (12 atoms, 36 k-points, bands at 32 k-points): 21 s on 4 vCPUs (Intel Xeon).", "r²SCAN+SOC single point with band energies (12 atoms, 36 k-points, with a search for the band edges over many further k-points): 16 s on 16 vCPUs (Intel Xeon).", "Together these used 20 vCPU-minutes.", "Of these, the runs added for a study of the band edges with spin–orbit coupling (methods run: r²SCAN, r²SCAN+SOC) used 10 vCPU-minutes.", "A calculation may also rest on runs that weren't added for it."]}}